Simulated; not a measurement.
{"formula": "La5Co2Zn2", "space_group": "Cmce", "property": "optical response and colour of a metal", "method": {"name": "r²SCAN", "program": "dft", "known_error": "In our tests on 21 metals, its reflectance near 633 nm missed the measured one by 4 percentage points in the median, but by 19 to 28 in copper, TiN and AuAl₂, and in an earlier test by 38 in VN."}, "notes": ["The spectrum is that of independent particles, without local fields or spin–orbit coupling. The free electrons' damping isn't calculated, but taken as 0.1 eV. The transitions between bands are smeared by 0.1 eV, and their lifetimes, which would smooth peaks and dips, are left out.", "A reflectance is a flat surface's at normal incidence, and the colour is that of its mirror reflection in daylight. They and ε are means over polarisations. The film is free-standing and has that mean ε, and the sunlight is AM1.5G. The sphere is far smaller than the wavelength, and a value for a range is a mean over photon energy.", "r²SCAN misplaces the f levels of La, so the transitions from or to them are unreliable.", "The lowest plasmon is taken as the first energy at which ε₁ rises through zero with an ε₂ under 2, or under 5 if that zero is sharp. The strongest peak of energy loss can lie far higher. Over 8 eV ε₁ often grazes zero, so the plasmon can be many eV wide, and another zero could have counted. Its energy hasn't been tested against measurement.", "The remaining notes are on the crystal's structure and ground state.", "r²SCAN puts the magnetic metals Cr, Fe and Co too low in energy beside many of their compounds, so one that has been made can seem unstable, most of all where that element is among its competing phases."], "structure": {"cell": {"a": 15.549, "b": 6.738, "c": 8.935}, "sites": [["La", "4a", 0, 0, 0], ["La", "16g", 0.1224, 0.1306, 0.323], ["Co", "8f", 0, 0.1399, 0.6016], ["Zn", "8d", 0.2063, 0, 0]], "relaxed_in": "r²SCAN", "starting_structure": "a calculated one from the Alexandria database"}, "values": {"unscreened_plasma_energy_of_free_electrons_eV": 2.19, "polarisation_of_plasmon_and_onset": "none, as they are those of the mean ε", "lowest_plasmon_eV": 11.43, "interband_onset_eV": null, "reflectance_percent": {"450 nm": 57, "550 nm": 61, "633 nm": 62, "650 nm": 62}, "permittivity_at_633_nm": {"ε1": -6.7, "ε2": 24}, "interband_ε2": {"0.5 eV": 86, "0.75 eV": 63, "1 eV": 49, "1.25 eV": 38, "1.5 eV": 31, "2 eV": 23, "3 eV": 12, "5 eV": 5.6}, "plasmonic_quality_−ε1/ε2_at_633_nm": 0.28, "colour_CIELAB": {"L*": 82, "a*": -1, "b*": 3, "C*": 3}, "sunlight_absorbed_by_an_opaque_piece_percent": 37, "daylight_through_a_10_nm_film_percent": 21, "width_of_hyperbolic_range_eV": 0.0, "absorption_of_a_small_sphere_in_water_um2_per_um3": {"400 to 700 nm": 17, "700 to 1350 nm": 4.3}, "mean_interband_ε2_from_800_to_2500_nm": 50}, "ground_state": {"method": "r²SCAN", "program": "dft", "energy_above_hull_meV_per_atom": 128, "magnetic_order": "none"}, "notes_on_the_results": {"notes": ["The mean ε₁ first rises through zero at 0.20 eV, but with an ε₂ of 177 that is too damped to count as a plasmon. The lowest zero that is sharp, or has little loss, is the plasmon at 11.43 eV.", "The mean ε₂ of the transitions between bands is already over 1 at 0.3 eV, the lowest energy that is looked at, so no onset is given. A clear window, in which it stays under 1 just above the plasmon, is looked for only where the plasmon lies under 5 eV.", "At 633 nm, depending on the polarisation, it reflects 60% along a, 67% along b and 57% along c, a contrast of 10 points.", "The absorption of a small sphere of it in water has no strong, clear peak between 0.5 and 5 eV, but rises to 95 μm² per μm³ by 5 eV. The sphere's plasmon needs ε₁ near −3.5 and a small ε₂.", "From 0.44 eV to 1.34 eV, ε₁ is negative for one polarisation and positive for another. But to count as hyperbolic it has to be larger in size than ε₂ in both, and no such range is 0.05 eV wide. Within that stretch it comes nearest at 0.60 eV, where ε is −22 + 81i along a, 33 + 63i along b and 2.2 + 78i along c."]}, "run_times": {"this_property": ["r²SCAN single point with independent-particle optics (18 atoms, 160 k-points, 80-point k-mesh for the optics, 385 bands, k·p interpolation between the k-points): 4.5 min on 16 vCPUs (Intel Xeon)."]}}